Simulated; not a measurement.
{"formula": "BaInP", "space_group": "P3m1", "property": "spin–orbit splittings at the band edges", "method": {"name": "r²SCAN with spin–orbit coupling", "program": "dft", "known_error": "In our tests on 11 semiconductors with no atom heavier than tellurium, r²SCAN's split-off energies were typically 5% under the measured ones (in Carrier and Wei, arXiv:cond-mat/0403409), while its gaps are usually too narrow, and its spin splittings have had only one test against measurement (Sakano et al., arXiv:1205.3005)."}, "notes": ["The bands, and so the gap, were made self-consistent with spin–orbit coupling, with no atom moved.", "Coordinates of k are in the reciprocal axes of the conventional cell."], "caution": "The crystal's structure or ground state is in some doubt; see the notes after the results.", "values": {"r²SCAN_gap_without_the_coupling_eV": 0.62, "r²SCAN_gap_with_the_coupling_eV": 0.62, "valence_top_at": "A", "conduction_bottom_at": "near k = (0.49, 0.01, 0)", "valence_spin_splitting_meV": 0, "valence_spin_splitting_coefficient_α_eV_Å": 0.08, "conduction_spin_splitting_meV": 4, "conduction_spin_splitting_coefficient_α_eV_Å": 0.14}, "structure": {"cell": {"a": 4.318, "c": 5.737}, "sites": [["Ba", "1a", 0, 0, 0], ["In", "1b", "1/3", "2/3", 0.4572], ["P", "1c", "2/3", "1/3", 0.6642]], "relaxed_in": "r²SCAN+rVV10", "starting_structure": "a calculated one from the Alexandria database"}, "ground_state": {"method": "r²SCAN+rVV10", "program": "dft", "energy_above_hull_meV_per_atom": 126, "magnetic_order": "none"}, "notes_on_the_results": {"notes": ["Without the coupling, neither edge is a threefold level that lies clear of the other bands, so no split-off energy is given.", "Spins at the valence edge: the band's two branches lie within 1 meV of each other. Near A they part by 2αk, with a linear coefficient α of 0.08 eV Å across [0 0 1] and next to nothing along it. The spins circle round the point at right angles to k, in Rashba's pattern. Their component along any one axis makes up at most 50% of their squared length, with each direction of k weighted by its splitting squared. Rashba's pattern makes up 100% of the spins' squared length, with the same weights.", "Spins at the conduction edge: the band's two branches lie 4.3 meV apart. The edge lies 0.015 Å⁻¹ from M, where time reversal makes them meet, and 1.0 meV lower than the band there. Near M they part by 2αk, with a linear coefficient α of 0.14 eV Å along [0 1 0] and next to nothing across it. The spins keep mostly to one axis, roughly along [2 1 −1]. Their component along it makes up 98% of their squared length, with each direction of k weighted by its splitting squared. The points that are equivalent to it, or nearly, have other axes, and over them all the share is 34%. Rashba's pattern makes up 52% of the spins' squared length, with the same weights.", "The remaining notes are on the crystal's structure and ground state.", "The crystal lies 126 meV per atom above another structure of this formula, one from Alexandria in space group Pnma.", "At its size, the gap in r²SCAN+rVV10 is typically 20 to 40% too narrow, by our tests, and can be under half the real one."]}, "run_times": {"this_property": ["r²SCAN single point, 2 runs (3 atoms): 5 s (108 k-points) and 11 s (525 k-points) on 4 vCPUs (Intel Xeon).", "r²SCAN single point with band energies, 3 runs (3 atoms, 288 k-points): from 7 s (bands at 21 k-points) to 14 s (bands at 172 k-points) on 4 vCPUs (Intel Xeon), summing to 29 s.", "r²SCAN+SOC single point with band energies (3 atoms, 240 k-points, with a search for the band edges over many further k-points): 19 s on 4 vCPUs (Intel Xeon).", "Together these used 4.3 vCPU-minutes."]}}